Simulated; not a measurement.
{"molecule": "B(OEt)3", "what": "How triethoxyborane (TEB) ionises, takes up an electron and breaks into ions, in the gas", "formula": "C6H15BO3", "ligands": {"OEt": "ethoxo"}, "about": "Each species is calculated as one molecule in vacuum, in its lowest form found. Molecules are chosen to fill series, and some have never been made.", "series": ["The ions of M(OEt)3, in the gas", "The ions of BX3, in the gas", "The ions of BH₃₋ₙ(OEt)ₙ, in the gas", "The ions of BMe₃₋ₙ(OEt)ₙ, in the gas", "The ions of BCl₃₋ₙ(OEt)ₙ, in the gas", "The ions of B(OEt)ₙ, in the gas", "Ions by the loss of OEt from M(OEt)3, in the gas", "Ions by the loss of X from BX3, in the gas", "Ions by the loss of OEt from B(OEt)ₙ, in the gas"], "method": {"program": "PySCF 2.15.1, with density fitting. Our own code converges most of its orbitals, by direct minimisation, moves the atoms, and does some of its sums in a faster order.", "structures": "Relaxed in ωB97X-D3(BJ) and def2-TZVP (def2-SVP on C and H past 12 atoms), with core potentials beyond Kr, and with diffuse s and p functions for an anion. Differences of its forces gave the harmonic vibrations. Hirshfeld's charges and spins rest on spherical, spin-restricted Hartree–Fock atoms in their ground configurations, with fractional fillings.", "search": "A neutral's shapes, conformers and spins were searched with the learned potential OrbMol-v2, and then with DFT. Each ion was relaxed in its likely spins, first in def2-SVP, from the neutral's structure, from forms that the potential proposed and, with up to 8 atoms, from stretched and bent ones. It's the lowest form that any start reached, even if its bonds changed. Other isomers weren't searched for, and may lie lower.", "energies": "Differences of single points on those structures, with all electrons and scalar relativity (X2C), in x2c-TZVPPall with diffuse s, p and d functions (on H, x2c-TZVPall with a diffuse s). Each electronic state is the lowest found in ωB97X-D3(BJ), and the other methods start from it. Open shells are unrestricted, and so is a singlet where that was found to lower it. The main method is ωB97M-V, whose VV10 term is added after convergence, and B2GP-PLYP is a double hybrid. Each species has the spin that is lowest in ωB97M-V, unless all three other functionals put another lower. PBE0, and r²SCAN more so, tend to spread a hole or an extra electron too widely, which makes such ions too stable. An anion counts only if it holds its electron, in ωB97M-V and at its own structure, since the energy of one that doesn't depends on the basis.", "CCSD(T)": "On BHandHLYP's determinant of the same state, in x2c-QZVPPall with diffuse s to f functions (on H, x2c-TZVPPall with diffuse s and p). The empty orbitals are cut to the natural ones with fillings over about 10⁻⁴, and MP2 adds the rest. The valence is correlated, with the outer core of groups 1 to 12 and the filled d shell of groups 13 and 14. It isn't extrapolated to a complete basis.", "shared_terms": "Every method's value includes the same spin–orbit shift, from two-component X2C with Boettger's screening, in a split-valence basis, with 30% exact and 70% non-collinear Slater exchange, whose spin part is scaled where a transition metal's spin would otherwise change. In tests that scaling itself lowered a state by up to 0.14 eV (2% of an ionisation energy), and which states had it isn't recorded. The shift can also miss much of a degenerate level's lowering, which matters most in small radicals of heavy metals. Adiabatic values and thresholds are for 0 K, with the same unscaled zero-point energies. Vertical ones have none. An affinity is positive where the anion lies below the neutral.", "neutrals_whose_search_was_refined_in_PBE0-D3(BJ)_in_dft": ["B(OEt)3", "B(OEt)2", "OEt"]}, "checks_against_measurements": ["On 58 measured vertical ionisation energies of main-group molecules (all closed-shell, and mostly halides, hydrides and organics), ωB97M-V is off by a mean of 0.14 eV (1.3%), which passes the limit of 3% that was set beforehand, as do its trends. It had no case like this one, so this counts as unchecked.", "On 34 measured adiabatic ionisation energies of main-group molecules (mostly small hydrides, halides and alkyls, and none of Ga, In, Sn or Zn), ωB97M-V is off by a mean of 0.16 eV (1.6%), which passes the limit of 3% that was set beforehand, as do its trends. It had no case like this one, so this counts as unchecked.", "On 16 measured thresholds of dissociative ionisation (of halomethanes, three hydrides and three carbonyls), ωB97M-V is off by a mean of 0.25 eV (2.1%), which passes the limit of 3% that was set beforehand, as do its trends. It had no case like this one, so this counts as unchecked.", "Vertical affinities and the other thresholds have no check of their own."], "check_of_the_search": "120 of these molecules, of up to 25 atoms, were drawn at random and calculated again from other starts, with twice the search. Of 63 main-group ones, 59 kept their ionisation energies and adiabatic affinity within 0.05 eV (about 0.5% of an ionisation energy), and in 1 a value changed by over 0.2 eV or only one search found the ion. Of 57 with a transition metal, 54 kept their ionisation energies and adiabatic affinity within 0.05 eV (about 0.5% of an ionisation energy), and in none a value changed by over 0.2 eV or only one search found the ion.", "check_in_a_second_code": "Psi4 1.11 repeated ωB97M-V's single points for 56 small molecules drawn at random, from its own first guess and with no search for the electronic state. Of 99 adiabatic ionisation energies and affinities, 88 agree within 0.02 eV (about 0.2% of an ionisation energy, or 1% of an affinity), and 9 differ by over 0.1 eV. In 8 of those Psi4's total energies are the higher, as they would be if it stopped in a higher state. The median difference is 0.3 meV. ", "doubts": ["Some of these results are doubtful; see the notes after them."], "ionisation": {"vertical_ionisation_energy": {"eV": {"ωB97M-V": 10.18, "PBE0-D3(BJ)": 9.76, "r²SCAN-D4": 9.37, "B2GP-PLYP-D3(BJ)": 10.15, "CCSD(T)": 10.35}, "agreement": "They agree on its sign, and span 0.98 eV (10% of ωB97M-V's).", "of_which_eV": {"spin–orbit": 0.0}}, "adiabatic_ionisation_energy": {"eV": {"ωB97M-V": 9.64, "PBE0-D3(BJ)": 9.43, "r²SCAN-D4": 9.23, "B2GP-PLYP-D3(BJ)": 9.75, "CCSD(T)": 9.88}, "agreement": "They agree on its sign, and span 0.65 eV (7% of ωB97M-V's).", "of_which_eV": {"zero-point": -0.16, "spin–orbit": 0.0}}, "the_ion's_relaxation_from_the_neutral's_structure_in_ωB97M-V_eV": -0.38, "the_orbital_that_is_emptied_in_ωB97M-V": {"percent_on": {"O 2p": 73, "C 2p": 17, "H 1s": 7}, "rms_radius_Å": 2.0, "without_that_electron_it_is_a": "doublet"}}, "attachment": {"notes": ["At the neutral's structure, B(OEt)3⁻ isn't bound in these calculations, so no vertical affinity is given.", "No form of B(OEt)3⁻ was found that holds its electron and lies less than 1 eV above B(OEt)3, in ωB97X-D3(BJ) and without zero-point energy."]}, "breaking": {"a_threshold_is": "The least energy that an electron has to bring, for two parts at rest in their lowest forms. An ion can appear later than that, since no barrier or rate of breaking is calculated, and attachment happens only at the molecule's resonances, which aren't calculated either. A negative threshold means that the step gives out energy. To break a bond into neutrals or an ion pair, an electron usually has to excite the molecule first, which can take several eV more than the energy given. Only the breaks that are listed were calculated, and another, such as one within a ligand or the loss of H2 or HX, may need less.", "breaks": [{"parts": [{"species": "B(OEt)2", "name": "diethoxoboron", "spins": {"B(OEt)2": "doublet", "B(OEt)2⁺": "singlet", "B(OEt)2⁻": "singlet"}, "in_ωB97M-V_eV": {"adiabatic ionisation energy": 5.56, "adiabatic electron affinity": 0.58}}, {"species": "OEt", "name": "ethoxyl radical", "spins": {"OEt": "doublet", "OEt⁺": "singlet", "OEt⁻": "singlet"}, "in_ωB97M-V_eV": {"adiabatic ionisation energy, to OEt⁺ (rearranged)": 6.28, "adiabatic electron affinity": 1.55}, "notes": ["OEt⁺ has 1 stretched or broken C–H bond (1.89 Å) and 1 new O–H contact at a bonding distance (0.98 Å).", "In the search's def2-SVP, the lowest form with the neutral's bonds is a triplet 3.9 eV higher, which may not be a minimum."]}], "thresholds": [{"bond dissociation energy at 0 K": "B(OEt)3 → B(OEt)2 + OEt", "eV": {"ωB97M-V": 5.8, "PBE0-D3(BJ)": 5.49, "r²SCAN-D4": 5.39, "B2GP-PLYP-D3(BJ)": 5.74, "CCSD(T)": 5.84}, "agreement": "They agree on its sign, and span 0.45 eV (8% of ωB97M-V's).", "of_which_eV": {"zero-point": -0.26, "spin–orbit": 0.0}}, {"dissociative ionisation": "e⁻ + B(OEt)3 → B(OEt)2⁺ + OEt + 2 e⁻", "eV": {"ωB97M-V": 11.36, "PBE0-D3(BJ)": 11.26, "r²SCAN-D4": 11.22, "B2GP-PLYP-D3(BJ)": 11.37, "CCSD(T)": 11.58}, "agreement": "They agree on its sign, and span 0.36 eV (3% of ωB97M-V's).", "of_which_eV": {"zero-point": -0.26, "spin–orbit": 0.0}, "dissociation_energy_of_B(OEt)3⁺_into_these_in_ωB97M-V_eV": 1.72}, {"dissociative ionisation": "e⁻ + B(OEt)3 → B(OEt)2 + OEt⁺ (rearranged) + 2 e⁻", "eV": {"ωB97M-V": 12.08, "PBE0-D3(BJ)": 11.9, "r²SCAN-D4": 11.83, "B2GP-PLYP-D3(BJ)": 12.03, "CCSD(T)": 12.16}, "agreement": "They agree on its sign, and span 0.33 eV (3% of ωB97M-V's).", "of_which_eV": {"zero-point": -0.15, "spin–orbit": 0.0}, "dissociation_energy_of_B(OEt)3⁺_into_these_in_ωB97M-V_eV": 2.44}, {"dissociative attachment": "e⁻ + B(OEt)3 → B(OEt)2⁻ + OEt", "eV": {"ωB97M-V": 5.23, "PBE0-D3(BJ)": 5.15, "r²SCAN-D4": 5.09, "B2GP-PLYP-D3(BJ)": 5.37, "CCSD(T)": 5.3}, "agreement": "They agree on its sign, and span 0.28 eV (5% of ωB97M-V's).", "of_which_eV": {"zero-point": -0.33, "spin–orbit": 0.0}}, {"dissociative attachment": "e⁻ + B(OEt)3 → B(OEt)2 + OEt⁻", "eV": {"ωB97M-V": 4.26, "PBE0-D3(BJ)": 4.03, "r²SCAN-D4": 3.89, "B2GP-PLYP-D3(BJ)": 4.14, "CCSD(T)": 4.19}, "agreement": "They agree on its sign, and span 0.37 eV (9% of ωB97M-V's).", "of_which_eV": {"zero-point": -0.26, "spin–orbit": 0.0}}, {"ion pair": "e⁻ + B(OEt)3 → B(OEt)2⁺ + OEt⁻ + e⁻", "eV": {"ωB97M-V": 9.81, "PBE0-D3(BJ)": 9.8, "r²SCAN-D4": 9.73, "B2GP-PLYP-D3(BJ)": 9.76, "CCSD(T)": 9.92}, "agreement": "They agree on its sign, and span 0.19 eV (2% of ωB97M-V's).", "of_which_eV": {"zero-point": -0.25, "spin–orbit": 0.0}}]}], "notes": ["In ωB97M-V the lowest dissociative ionisation here is e⁻ + B(OEt)3 → B(OEt)2⁺ + OEt + 2 e⁻, at 11.36 eV. It's the lowest in the other methods too.", "In ωB97M-V the lowest dissociative attachment here is e⁻ + B(OEt)3 → B(OEt)2 + OEt⁻, at 4.26 eV. It's the lowest in the other methods too."]}, "structures": [{"species": "B(OEt)3", "spin": "singlet", "in_ωB97X-D3(BJ)": {"parts": [{"part": "B", "count": 1, "Hirshfeld_charge_e": 0.29}, {"part": "OEt", "count": 3, "distances_Å": {"B–O": 1.369}, "Hirshfeld_charge_e": -0.1}], "angles_degrees": {"O–B–O": [120]}, "zero_point_energy_eV": 6.0, "atoms_Å": "B 0.000 0.000 0.000; C -2.096 -1.950 1.408; C -0.696 -2.163 0.857; O 0.088 -0.975 0.958; H -2.633 -1.194 0.813; H -2.672 -2.889 1.371; H -2.055 -1.610 2.454; H -0.739 -2.497 -0.192; H -0.164 -2.933 1.439; C -1.967 1.871 -1.677; C -0.929 0.837 -2.082; O -0.803 -0.185 -1.094; H -1.656 2.389 -0.757; H -2.090 2.624 -2.473; H -2.943 1.392 -1.500; H -1.229 0.331 -3.013; H 0.048 1.316 -2.254; C 0.715 1.928 2.438; C 1.536 1.374 1.284; O 0.726 1.154 0.130; H 0.213 2.863 2.143; H 1.363 2.141 3.303; H -0.050 1.201 2.750; H 2.033 0.436 1.579; H 2.314 2.093 0.982"}}, {"species": "B(OEt)3⁺", "spin": "doublet", "⟨S²⟩_in_ωB97M-V": 0.75, "starts_relaxed": {"by the learned potential": 36, "by DFT": 3}, "in_ωB97X-D3(BJ)": {"parts": [{"part": "B", "count": 1, "Hirshfeld_charge_e": 0.35, "Hirshfeld_spin": 0.01}, {"part": "OEt", "count": 2, "distances_Å": {"B–O": 1.33}, "Hirshfeld_charge_e": 0.05, "Hirshfeld_spin": 0.02}, {"part": "OEt", "count": 1, "distances_Å": {"B–O": 1.502}, "Hirshfeld_charge_e": 0.55, "Hirshfeld_spin": 0.93}], "angles_degrees": {"O–B–O": [113, 117, 130]}, "zero_point_energy_eV": 5.844, "atoms_Å": "B 0.000 0.000 0.000; C -2.457 -1.442 -1.427; C -2.338 -0.641 -0.148; O -0.998 -0.775 0.416; H -3.485 -1.362 -1.811; H -2.240 -2.505 -1.249; H -1.776 -1.059 -2.202; H -2.536 0.428 -0.312; H -3.014 -1.013 0.634; C 1.352 2.938 -0.286; C 1.149 1.799 -1.263; O 0.008 0.988 -0.877; H 1.615 2.565 0.718; H 2.176 3.580 -0.633; H 0.445 3.554 -0.208; H 2.037 1.153 -1.335; H 0.907 2.168 -2.268; C 2.727 -1.363 2.319; C 1.353 -1.039 1.815; O 1.309 -0.336 0.654; H 2.652 -1.942 3.250; H 3.281 -1.955 1.575; H 3.293 -0.440 2.522; H 0.644 -1.914 1.675; H 0.669 -0.524 2.553"}}], "notes_on_the_results": {"doubts": ["OEt keeps 1 imaginary mode, of up to 64i cm⁻¹, which pushing the atoms that way didn't remove."]}, "run_times": ["ωB97X-D3(BJ) relaxations of a neutral species, with its vibrations, and its single points in four functionals and with spin–orbit coupling, and its ions at that structure, its Hartree–Fock orbitals and its dipole in small fields, in PySCF, 2 runs (17 to 25 atoms): 686 to 1,380 s each on 8 vCPUs (AMD EPYC).", "CCSD(T) in a quadruple-zeta basis, in PySCF, 3 runs (25 atoms): 1,758 to 15,307 s each on 60 vCPUs (AMD EPYC, Intel Xeon).", "CCSD(T) in a quadruple-zeta basis, in PySCF, with no result as it passed its time limit, 2 runs: 21,604 s each on 60 vCPUs (AMD EPYC).", "search over the ions' shapes, conformers and spins, with the learned potential OrbMol-v2, 3 runs (8 to 25 atoms): 68 to 174 s each on 4 vCPUs (AMD EPYC, Intel Xeon).", "ωB97X-D3(BJ) relaxations of a cation, with its vibrations, and its single points in four functionals and with spin–orbit coupling, in PySCF, 2 runs (17 to 25 atoms): 389 to 1,504 s each on 8 vCPUs (AMD EPYC, Intel Xeon).", "ωB97X-D3(BJ) relaxations of an anion, in PySCF (25 atoms): 421 s on 8 vCPUs (AMD EPYC).", "CCSD(T) in a quadruple-zeta basis, in PySCF, 6 runs (17 atoms): 246 to 3,270 s each on 16 vCPUs (AMD EPYC, Intel Xeon).", "ωB97X-D3(BJ) relaxations of an anion, with its vibrations, and its single points in four functionals and with spin–orbit coupling, in PySCF (17 atoms): 454 s on 8 vCPUs (Intel Xeon).", "ωB97X-D3(BJ) relaxations of a neutral species, with its vibrations, and its single points in four functionals and with spin–orbit coupling, and its ions at that structure, its Hartree–Fock orbitals and its dipole in small fields, in PySCF (8 atoms): 363 s on 4 vCPUs (AMD EPYC).", "CCSD(T) in a quadruple-zeta basis, in PySCF, 3 runs (8 atoms): 28 to 244 s each on 4 vCPUs (AMD EPYC).", "ωB97X-D3(BJ) relaxations of a cation, with its vibrations, and its single points in four functionals and with spin–orbit coupling, in PySCF (8 atoms): 271 s on 4 vCPUs (AMD EPYC).", "ωB97X-D3(BJ) relaxations of an anion, with its vibrations, and its single points in four functionals and with spin–orbit coupling, in PySCF (8 atoms): 289 s on 4 vCPUs (AMD EPYC)."]}